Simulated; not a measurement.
{"formula": "LiScPaSe4", "space_group": "Imma", "property": "effective masses", "method": {"name": "r²SCAN+rVV10 without spin–orbit coupling or phonons, as the bare bands' conductivity masses, averaged over each edge's carriers at 300 K", "program": "The DFT code and BoltzTraP2 26.3.1", "known_error": "We have no test on magnets or on bands as narrow as its holes', whose masses depend strongly on the functional, and whose real carriers often hop as small polarons."}, "notes": ["A carrier's mass is the harmonic mean over directions.", "The distance to the next band is the least at one k-point, among the states within 0.1 eV of the edge.", "The moments are held in their order, which a real crystal may have lost at 300 K. Another order, even of nearly the same energy, can halve or double a heavy mass.", "Values are capped at 50 mₑ. A heavier mass is only rough, and the interpolation's noise can make it far too light.", "In reality an actinide's 5f bands are much changed by spin–orbit coupling and by correlation, which are left out, so the figures for any edge that is made of them are only a rough guide.", "The remaining notes are on the crystal's structure and ground state.", "Few compounds of Pa have been made, so a missing competing phase is likelier than usual.", "A partly filled 5f shell has several states in r²SCAN, and a calculation can end in one that is up to 0.1 eV per atom above the lowest, with another gap and another ranking of the magnetic orders.", "r²SCAN puts the filled 5f levels of protactinium too high and the empty ones too low, so the real gap may be much wider than r²SCAN's.", "The ground state's band edges weren't searched for again with spin–orbit coupling, so its gap with that may be too wide. The ground state's two gaps alone don't show whether spin–orbit coupling has inverted the bands.", "With spin–orbit coupling a gap in r²SCAN+rVV10 is usually too narrow, unless the bands are inverted, so it needn't be nearer the real one than the gap without.", "r²SCAN+rVV10 can choose the wrong magnetic order, or give one to a crystal that really has none."], "caution": "Some of these results are doubtful; see the notes after them.", "values": {"electron_mass_mₑ": 0.97, "electron_masses_by_direction_mₑ": {"along a": 0.79, "along c": 0.98, "along b": 1.2}, "electron_density_of_states_mass_mₑ": 1.2, "effective_density_of_conduction_states_at_300_K_per_cm3": 3.5e+19, "distance_to_the_next_conduction_band_of_its_spin_eV": 0.0, "hole_mass_mₑ": "over 50", "hole_masses_by_direction_mₑ": {"along c": "over 50", "along a": "over 50", "along b": "over 50"}, "hole_density_of_states_mass_mₑ": 23, "effective_density_of_valence_states_at_300_K_per_cm3": 2.7e+21, "distance_to_the_next_valence_band_of_its_spin_eV": 0.0}, "structure": {"cell": {"a": 7.845, "b": 8.39, "c": 11.298}, "sites": [["Li", "4e", 0, 0.25, 0.6403], ["Sc", "4c", 0.25, 0.25, 0.25], ["Pa", "4a", 0, 0, 0], ["Se", "8h", 0, 0.0252, 0.2508], ["Se", "8i", 0.2483, 0.25, 0.0082]], "relaxed_in": "r²SCAN+rVV10", "starting_structure": "a calculated one from the Alexandria database"}, "ground_state": {"method": "r²SCAN+rVV10", "program": "dft", "energy_above_hull_meV_per_atom": 51, "magnetic_order": "antiferromagnetic"}, "notes_on_the_results": {"notes": ["Spin–orbit coupling, which is left out, takes much of r²SCAN+rVV10's gap, so the real masses may be far from these, and even several times lighter.", "Holes: 95 mₑ along c, 190 along a and 610 along b, with a harmonic mean of 170. Their density-of-states mass, with all bands and valleys, is 22.7 mₑ. At the edge's own wavevector, the next band of its spin lies 0.03 eV lower. Among the states within 0.1 eV of the edge, that vertical distance falls to zero.", "The gap of these bands, 0.38 eV, is well under HSE06's, 1.74, so their edges may be other states than the real ones, or have other shapes.", "The magnetic cell is twice as large as the crystal's primitive cell. That folds the bands, so the next band can be the same one, brought from another wavevector.", "The remaining notes are on the crystal's structure and ground state.", "The ground state's moments on protactinium are the spins alone, without the orbital moments that spin–orbit coupling brings. The real moments on protactinium, and their order, may be quite different, or they may vanish."]}, "run_times": {"this_property": ["r²SCAN+rVV10 single point with band energies, 6 runs (28 atoms, 64 k-points, spin-polarised): from 56 s (bands at 20 k-points) to 6.2 min (bands at 320 k-points) on 16 vCPUs (Intel Xeon), summing to 21 min.", "BoltzTraP2, band interpolation and Boltzmann transport (28 atoms, 16 bands, 262 irreducible k-points): 6 s on 4 vCPUs (AMD EPYC).", "Together these used 5.6 vCPU-hours."]}}